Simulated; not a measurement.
{"molecule": "Co(CO)2(NO)", "what": "How dicarbonyl(nitrosyl)cobalt ionises, takes up an electron and breaks into ions, in the gas", "formula": "C2CoNO3", "ligands": {"CO": "carbonyl", "NO": "nitrosyl"}, "about": "Each species is calculated as one molecule in vacuum, in its lowest form found. Molecules are chosen to fill series, and some have never been made.", "series": ["The ions of M(CO)2(NO), in the gas", "The ions of Co(CO)ₙ(NO), in the gas", "Ions by the loss of CO from M(CO)2(NO), in the gas", "Ions by the loss of CO from Co(CO)ₙ(NO), in the gas", "Ions by the loss of NO from M(CO)2(NO), in the gas", "Ions by the loss of NO from Co(CO)ₙ(NO), in the gas"], "method": {"program": "PySCF 2.15.1, with density fitting. Our own code converges most of its orbitals, by direct minimisation, moves the atoms, and does some of its sums in a faster order.", "structures": "Relaxed in ωB97X-D3(BJ) and def2-TZVP (def2-SVP on C and H past 12 atoms), with core potentials beyond Kr, and with diffuse s and p functions for an anion. Differences of its forces gave the harmonic vibrations. Hirshfeld's charges and spins rest on spherical, spin-restricted Hartree–Fock atoms in their ground configurations, with fractional fillings.", "search": "A neutral's shapes, conformers and spins were searched with the learned potential OrbMol-v2, and then with DFT. Each ion was relaxed in its likely spins, first in def2-SVP, from the neutral's structure, from forms that the potential proposed and, with up to 8 atoms, from stretched and bent ones. It's the lowest form that any start reached, even if its bonds changed. Other isomers weren't searched for, and may lie lower.", "energies": "Differences of single points on those structures, with all electrons and scalar relativity (X2C), in x2c-TZVPPall with diffuse s, p and d functions (on H, x2c-TZVPall with a diffuse s). Each electronic state is the lowest found in ωB97X-D3(BJ), and the other methods start from it. Open shells are unrestricted, and so is a singlet where that was found to lower it. The main method is ωB97M-V, whose VV10 term is added after convergence, and B2GP-PLYP is a double hybrid. Each species has the spin that is lowest in ωB97M-V, unless all three other functionals put another lower. PBE0, and r²SCAN more so, tend to spread a hole or an extra electron too widely, which makes such ions too stable. An anion counts only if it holds its electron, in ωB97M-V and at its own structure, since the energy of one that doesn't depends on the basis.", "CCSD(T)": "On BHandHLYP's determinant of the same state, in x2c-QZVPPall with diffuse s to f functions (on H, x2c-TZVPPall with diffuse s and p). The empty orbitals are cut to the natural ones with fillings over about 10⁻⁴, and MP2 adds the rest. The valence is correlated, with the outer core of groups 1 to 12 and the filled d shell of groups 13 and 14. It isn't extrapolated to a complete basis.", "shared_terms": "Every method's value includes the same spin–orbit shift, from two-component X2C with Boettger's screening, in a split-valence basis, with 30% exact and 70% non-collinear Slater exchange, whose spin part is scaled where a transition metal's spin would otherwise change. In tests that scaling itself lowered a state by up to 0.14 eV (2% of an ionisation energy), and which states had it isn't recorded. The shift can also miss much of a degenerate level's lowering, which matters most in small radicals of heavy metals. Adiabatic values and thresholds are for 0 K, with the same unscaled zero-point energies. Vertical ones have none. An affinity is positive where the anion lies below the neutral.", "neutrals_whose_search_was_refined_in_PBE0-D3(BJ)_in_dft": ["Co(CO)2(NO)", "CO", "Co(CO)2", "NO"]}, "checks_against_measurements": ["On 24 measured vertical ionisation energies of transition metals' compounds (d⁰ and d¹⁰ halides and oxides, metallocenes and two carbonyls), ωB97M-V is off by a mean of 0.22 eV (2.3%), which passes the limit of 5% that was set beforehand, as do its trends. Its mean signed error is -0.7%, and its largest is 0.64 eV. Its differences between related molecules are 32% off, and 27 of the 30 that are clearly not zero have the right sign. The other methods' mean errors are PBE0-D3(BJ) 3.5% on 24, r²SCAN-D4 4.2% on 24, B2GP-PLYP-D3(BJ) 4.2% on 24, CCSD(T) 1.6% on 16.", "On 23 measured adiabatic ionisation energies of transition metals' compounds (small oxides, carbonyls, Cp compounds and three monofluorides), ωB97M-V is off by a mean of 0.22 eV (2.9%), which passes the limit of 5% that was set beforehand, as do its trends. It had no case like this one, so this counts as unchecked.", "On 36 measured adiabatic electron affinities of transition metals' compounds (mostly oxides and carbonyls, with only two halides), ωB97M-V is off by a mean of 0.20 eV (9.8%), which passes the limit of 12% that was set beforehand, as do its trends. It had no case like this one, so this counts as unchecked.", "On 14 measured vertical detachment energies (two thirds of them of metal halides' closed-shell anions), ωB97M-V is off by a mean of 0.13 eV (2.7%), but that is too few to judge. It gave no value for 1 more. Its mean signed error is -2.0%, and its largest is 0.22 eV. Its differences between related molecules are 17% off, and 5 of the 5 that are clearly not zero have the right sign. The other methods' mean errors are PBE0-D3(BJ) 11.1% on 14, r²SCAN-D4 15.0% on 14, B2GP-PLYP-D3(BJ) 5.4% on 14, CCSD(T) 1.2% on 14.", "On 16 measured thresholds of dissociative ionisation (of halomethanes, three hydrides and three carbonyls), ωB97M-V is off by a mean of 0.25 eV (2.1%), which passes the limit of 3% that was set beforehand, as do its trends. It had no case like this one, so this counts as unchecked.", "Vertical affinities and the other thresholds have no check of their own."], "check_of_the_search": "120 of these molecules, of up to 25 atoms, were drawn at random and calculated again from other starts, with twice the search. Of 63 main-group ones, 59 kept their ionisation energies and adiabatic affinity within 0.05 eV (about 0.5% of an ionisation energy), and in 1 a value changed by over 0.2 eV or only one search found the ion. Of 57 with a transition metal, 54 kept their ionisation energies and adiabatic affinity within 0.05 eV (about 0.5% of an ionisation energy), and in none a value changed by over 0.2 eV or only one search found the ion.", "check_in_a_second_code": "Psi4 1.11 repeated ωB97M-V's single points for 56 small molecules drawn at random, from its own first guess and with no search for the electronic state. Of 99 adiabatic ionisation energies and affinities, 88 agree within 0.02 eV (about 0.2% of an ionisation energy, or 1% of an affinity), and 9 differ by over 0.1 eV. In 8 of those Psi4's total energies are the higher, as they would be if it stopped in a higher state. The median difference is 0.3 meV. ", "doubts": ["Some of these results are doubtful; see the notes after them."], "ionisation": {"vertical_ionisation_energy": {"eV": {"ωB97M-V": 7.85, "PBE0-D3(BJ)": 8.01, "r²SCAN-D4": 8.28, "B2GP-PLYP-D3(BJ)": 7.68, "CCSD(T)": 7.91}, "agreement": "They agree on its sign, and span 0.60 eV (8% of ωB97M-V's).", "of_which_eV": {"spin–orbit": 0.0}}, "adiabatic_ionisation_energy": {"eV": {"ωB97M-V": 7.26, "PBE0-D3(BJ)": 7.57, "r²SCAN-D4": 8.1, "B2GP-PLYP-D3(BJ)": 7.3, "CCSD(T)": 7.68}, "agreement": "They agree on its sign, and span 0.84 eV (12% of ωB97M-V's).", "of_which_eV": {"zero-point": -0.01, "spin–orbit": 0.0}}, "the_ion's_relaxation_from_the_neutral's_structure_in_ωB97M-V_eV": -0.57, "the_orbital_that_is_emptied_in_ωB97M-V": {"percent_on": {"Co 3d": 54, "N 2p": 19, "O 2p": 16, "C 2p": 6}, "rms_radius_Å": 1.5, "note": "One of the two states is a broken-symmetry singlet, which can make this orbital too local.", "without_that_electron_it_is_a": "doublet"}}, "attachment": {"vertical_electron_affinity": {"eV": {"ωB97M-V": 1.13, "PBE0-D3(BJ)": 1.3, "r²SCAN-D4": 1.58, "B2GP-PLYP-D3(BJ)": 1.0, "CCSD(T)": 1.32}, "agreement": "They agree on its sign, and span 0.58 eV (51% of ωB97M-V's).", "of_which_eV": {"spin–orbit": 0.0}}, "adiabatic_electron_affinity": {"eV": {"ωB97M-V": 1.56, "PBE0-D3(BJ)": 1.77, "r²SCAN-D4": 2.05, "B2GP-PLYP-D3(BJ)": 1.67, "CCSD(T)": 1.84}, "agreement": "They agree on its sign, and span 0.49 eV (31% of ωB97M-V's).", "of_which_eV": {"zero-point": 0.01, "spin–orbit": 0.0}}, "anion's_vertical_detachment_energy": {"eV": {"ωB97M-V": 1.97, "PBE0-D3(BJ)": 2.08, "r²SCAN-D4": 2.44, "B2GP-PLYP-D3(BJ)": 1.83, "CCSD(T)": 2.33}, "agreement": "They agree on its sign, and span 0.61 eV (31% of ωB97M-V's).", "of_which_eV": {"spin–orbit": 0.0}}, "the_ion's_relaxation_from_the_neutral's_structure_in_ωB97M-V_eV": -0.42, "the_extra_electron's_orbital_in_the_relaxed_anion_in_ωB97M-V": {"percent_on": {"Co 3d": 87, "Co 4s": 11}, "rms_radius_Å": 1.0, "note": "One of the two states is a broken-symmetry singlet, which can make this orbital too local.", "without_that_electron_it_is_a": "singlet"}}, "breaking": {"a_threshold_is": "The least energy that an electron has to bring, for two parts at rest in their lowest forms. An ion can appear later than that, since no barrier or rate of breaking is calculated, and attachment happens only at the molecule's resonances, which aren't calculated either. A negative threshold means that the step gives out energy. To break a bond into neutrals or an ion pair, an electron usually has to excite the molecule first, which can take several eV more than the energy given. Only the breaks that are listed were calculated, and another, such as one within a ligand or the loss of H2 or HX, may need less.", "breaks": [{"parts": [{"species": "Co(CO)(NO)", "name": "carbonyl(nitrosyl)cobalt", "spins": {"Co(CO)(NO)": "singlet", "Co(CO)(NO)⁺": "doublet", "Co(CO)(NO)⁻": "doublet"}, "in_ωB97M-V_eV": {"adiabatic ionisation energy": 7.19, "adiabatic electron affinity": 1.51}}, {"species": "CO", "name": "carbon monoxide", "spins": {"CO": "singlet", "CO⁺": "doublet"}, "in_ωB97M-V_eV": {"adiabatic ionisation energy": 14.21}, "notes": ["No form of CO⁻ was found that holds its electron and lies less than 1 eV above CO, in ωB97X-D3(BJ) and without zero-point energy."]}], "thresholds": [{"bond dissociation energy at 0 K": "Co(CO)2(NO) → Co(CO)(NO) + CO", "eV": {"ωB97M-V": 1.21, "PBE0-D3(BJ)": 1.45, "r²SCAN-D4": 1.88, "B2GP-PLYP-D3(BJ)": 1.43, "CCSD(T)": 1.62}, "agreement": "They agree on its sign, and span 0.67 eV (55% of ωB97M-V's).", "of_which_eV": {"zero-point": -0.09, "spin–orbit": 0.0}}, {"dissociative ionisation": "e⁻ + Co(CO)2(NO) → Co(CO)(NO)⁺ + CO + 2 e⁻", "eV": {"ωB97M-V": 8.41, "PBE0-D3(BJ)": 8.89, "r²SCAN-D4": 9.7, "B2GP-PLYP-D3(BJ)": 8.61, "CCSD(T)": 9.08}, "agreement": "They agree on its sign, and span 1.29 eV (15% of ωB97M-V's).", "of_which_eV": {"zero-point": -0.1, "spin–orbit": -0.01}, "dissociation_energy_of_Co(CO)2(NO)⁺_into_these_in_ωB97M-V_eV": 1.14}, {"dissociative ionisation": "e⁻ + Co(CO)2(NO) → Co(CO)(NO) + CO⁺ + 2 e⁻", "eV": {"ωB97M-V": 15.43, "PBE0-D3(BJ)": 15.42, "r²SCAN-D4": 15.72, "B2GP-PLYP-D3(BJ)": 15.45, "CCSD(T)": 15.62}, "agreement": "They agree on its sign, and span 0.30 eV (2% of ωB97M-V's).", "of_which_eV": {"zero-point": -0.08, "spin–orbit": 0.0}, "dissociation_energy_of_Co(CO)2(NO)⁺_into_these_in_ωB97M-V_eV": 8.16}, {"dissociative attachment": "e⁻ + Co(CO)2(NO) → Co(CO)(NO)⁻ + CO", "eV": {"ωB97M-V": -0.29, "PBE0-D3(BJ)": -0.09, "r²SCAN-D4": 0.35, "B2GP-PLYP-D3(BJ)": 0.1, "CCSD(T)": 0.08}, "agreement": "They disagree on its sign, and span 0.64 eV (221% of ωB97M-V's).", "of_which_eV": {"zero-point": -0.11, "spin–orbit": -0.01}, "dissociation_energy_of_Co(CO)2(NO)⁻_into_these_in_ωB97M-V_eV": 1.26}, {"ion pair": "e⁻ + Co(CO)2(NO) → Co(CO)(NO)⁻ + CO⁺ + e⁻", "eV": {"ωB97M-V": 13.92, "PBE0-D3(BJ)": 13.89, "r²SCAN-D4": 14.18, "B2GP-PLYP-D3(BJ)": 14.12, "CCSD(T)": 14.08}, "agreement": "They agree on its sign, and span 0.29 eV (2% of ωB97M-V's).", "of_which_eV": {"zero-point": -0.1, "spin–orbit": -0.01}}]}, {"parts": [{"species": "Co(CO)2", "name": "dicarbonylcobalt", "spins": {"Co(CO)2": "doublet", "Co(CO)2⁺": "triplet", "Co(CO)2⁻": "singlet"}, "in_ωB97M-V_eV": {"adiabatic ionisation energy": 6.65, "adiabatic electron affinity": 0.69}}, {"species": "NO", "name": "nitric oxide", "spins": {"NO": "doublet", "NO⁺": "singlet", "NO⁻": "triplet"}, "in_ωB97M-V_eV": {"adiabatic ionisation energy": 9.35, "adiabatic electron affinity": 0.11}}], "thresholds": [{"bond dissociation energy at 0 K": "Co(CO)2(NO) → Co(CO)2 + NO", "eV": {"ωB97M-V": 1.51, "PBE0-D3(BJ)": 1.8, "r²SCAN-D4": 2.44, "B2GP-PLYP-D3(BJ)": 0.52, "CCSD(T)": 1.75}, "agreement": "They agree on its sign, and span 1.92 eV (127% of ωB97M-V's).", "of_which_eV": {"zero-point": -0.08, "spin–orbit": -0.01}}, {"dissociative ionisation": "e⁻ + Co(CO)2(NO) → Co(CO)2⁺ + NO + 2 e⁻", "eV": {"ωB97M-V": 8.16, "PBE0-D3(BJ)": 8.65, "r²SCAN-D4": 9.78, "B2GP-PLYP-D3(BJ)": 8.27, "CCSD(T)": 8.9}, "agreement": "They agree on its sign, and span 1.62 eV (20% of ωB97M-V's).", "of_which_eV": {"zero-point": -0.07, "spin–orbit": -0.01}, "dissociation_energy_of_Co(CO)2(NO)⁺_into_these_in_ωB97M-V_eV": 0.9}, {"dissociative ionisation": "e⁻ + Co(CO)2(NO) → Co(CO)2 + NO⁺ + 2 e⁻", "eV": {"ωB97M-V": 10.86, "PBE0-D3(BJ)": 11.37, "r²SCAN-D4": 12.03, "B2GP-PLYP-D3(BJ)": 9.86, "CCSD(T)": 10.96}, "agreement": "They agree on its sign, and span 2.17 eV (20% of ωB97M-V's).", "of_which_eV": {"zero-point": -0.05, "spin–orbit": -0.01}, "dissociation_energy_of_Co(CO)2(NO)⁺_into_these_in_ωB97M-V_eV": 3.59}, {"dissociative attachment": "e⁻ + Co(CO)2(NO) → Co(CO)2⁻ + NO", "eV": {"ωB97M-V": 0.82, "PBE0-D3(BJ)": 0.92, "r²SCAN-D4": 1.4, "B2GP-PLYP-D3(BJ)": 0.98, "CCSD(T)": 1.12}, "agreement": "They agree on its sign, and span 0.58 eV (71% of ωB97M-V's).", "of_which_eV": {"zero-point": -0.1, "spin–orbit": -0.01}, "dissociation_energy_of_Co(CO)2(NO)⁻_into_these_in_ωB97M-V_eV": 2.38}, {"dissociative attachment": "e⁻ + Co(CO)2(NO) → Co(CO)2 + NO⁻", "eV": {"ωB97M-V": 1.4, "PBE0-D3(BJ)": 1.6, "r²SCAN-D4": 2.14, "B2GP-PLYP-D3(BJ)": 0.46, "CCSD(T)": 1.74}, "agreement": "They agree on its sign, and span 1.68 eV (120% of ωB97M-V's).", "of_which_eV": {"zero-point": -0.12, "spin–orbit": -0.01}, "dissociation_energy_of_Co(CO)2(NO)⁻_into_these_in_ωB97M-V_eV": 2.96}, {"ion pair": "e⁻ + Co(CO)2(NO) → Co(CO)2⁺ + NO⁻ + e⁻", "eV": {"ωB97M-V": 8.05, "PBE0-D3(BJ)": 8.45, "r²SCAN-D4": 9.48, "B2GP-PLYP-D3(BJ)": 8.21, "CCSD(T)": 8.89}, "agreement": "They agree on its sign, and span 1.43 eV (18% of ωB97M-V's).", "of_which_eV": {"zero-point": -0.11, "spin–orbit": -0.01}}]}], "notes": ["In ωB97M-V the lowest dissociative ionisation here is e⁻ + Co(CO)2(NO) → Co(CO)2⁺ + NO + 2 e⁻, at 8.16 eV. Another is lower in r²SCAN-D4.", "In ωB97M-V the lowest dissociative attachment here is e⁻ + Co(CO)2(NO) → Co(CO)(NO)⁻ + CO, at -0.29 eV. It's the lowest in the other methods too."]}, "structures": [{"species": "Co(CO)2(NO)", "spin": "singlet", "⟨S²⟩_in_ωB97M-V": 1.17, "in_ωB97X-D3(BJ)": {"parts": [{"part": "Co", "count": 1, "Hirshfeld_charge_e": 0.11, "Hirshfeld_spin": -1.29}, {"part": "CO", "count": 2, "distances_Å": {"Co–C": 1.844}, "Hirshfeld_charge_e": 0.02, "Hirshfeld_spin": 0.04}, {"part": "NO", "count": 1, "distances_Å": {"Co–N": 1.707}, "Hirshfeld_charge_e": -0.16, "Hirshfeld_spin": 1.2}], "angles_degrees": {"C–Co–C": [108], "C–Co–N": [121]}, "zero_point_energy_eV": 0.624, "harmonic_wavenumbers_cm⁻¹": "61 64 72 267 287 317 375 427 464 480 520 527 1867 2142 2201", "atoms_Å": "Co 0.000 0.000 0.000; C -0.328 1.136 -1.415; O -0.509 1.911 -2.222; C 1.691 -0.706 -0.206; O 2.762 -1.073 -0.265; N -0.631 0.327 1.551; O -1.018 0.606 2.620"}}, {"species": "Co(CO)2(NO)⁺", "spin": "doublet", "⟨S²⟩_in_ωB97M-V": 1.47, "starts_relaxed": {"by the learned potential": 18, "by DFT": 8}, "in_ωB97X-D3(BJ)": {"parts": [{"part": "Co", "count": 1, "Hirshfeld_charge_e": 0.34, "Hirshfeld_spin": 1.78}, {"part": "CO", "count": 2, "distances_Å": {"Co–C": 1.969}, "Hirshfeld_charge_e": 0.21, "Hirshfeld_spin": 0.01}, {"part": "NO", "count": 1, "distances_Å": {"Co–N": 1.797}, "Hirshfeld_charge_e": 0.23, "Hirshfeld_spin": -0.79}], "angles_degrees": {"C–Co–C": [103], "C–Co–N": [128, 129]}, "zero_point_energy_eV": 0.612, "harmonic_wavenumbers_cm⁻¹": "35 71 76 244 261 272 294 324 358 407 420 422 2080 2293 2313", "atoms_Å": "Co 0.000 0.000 0.000; C -0.312 1.036 -1.645; O -0.505 1.634 -2.569; C 1.475 -1.200 -0.509; O 2.313 -1.889 -0.781; N -0.855 0.126 1.575; O -1.393 0.211 2.563"}}, {"species": "Co(CO)2(NO)⁻", "spin": "doublet", "⟨S²⟩_in_ωB97M-V": 1.39, "starts_relaxed": {"by the learned potential": 18, "by DFT": 7}, "in_ωB97X-D3(BJ)": {"parts": [{"part": "Co", "count": 1, "Hirshfeld_charge_e": -0.14, "Hirshfeld_spin": -0.75}, {"part": "CO", "count": 2, "distances_Å": {"Co–C": 1.757}, "Hirshfeld_charge_e": -0.24, "Hirshfeld_spin": 0.23}, {"part": "NO", "count": 1, "distances_Å": {"Co–N": 1.711}, "Hirshfeld_charge_e": -0.38, "Hirshfeld_spin": 1.29}], "angles_degrees": {"C–Co–C": [100], "C–Co–N": [130]}, "zero_point_energy_eV": 0.616, "harmonic_wavenumbers_cm⁻¹": "57 68 77 287 325 327 391 508 523 536 571 580 1730 1937 2026", "atoms_Å": "Co 0.000 0.000 0.000; C -0.424 0.837 -1.486; O -0.677 1.381 -2.480; C 1.601 -0.587 -0.423; O 2.656 -0.961 -0.732; N -0.892 -0.188 1.447; O -1.517 -0.318 2.463"}}], "notes_on_the_results": {"doubts": ["ωB97M-V is 0.84 eV from CCSD(T) for e⁻ + Co(CO)2(NO) → Co(CO)2⁺ + NO⁻ + e⁻ (and over 0.35 eV for the anion's vertical detachment energy, the adiabatic ionisation energy and 4 more thresholds), so the main value is unsure.", "CCSD(T) is unsure, since its triples move it by 1.04 eV for e⁻ + Co(CO)2(NO) → Co(CO)2⁺ + NO + 2 e⁻ (and over 0.6 eV for 2 more thresholds).", "The double hybrid lies 1.00 eV outside the other functionals' range for e⁻ + Co(CO)2(NO) → Co(CO)2 + NO⁺ + 2 e⁻ (and over 0.6 eV for 2 more thresholds). Either side may be wrong, as where one determinant describes a species badly.", "In ωB97M-V, Co(CO)2(NO) is a mixture of spins (⟨S²⟩ is 1.17, against 0.00 for a pure singlet), and no energy is corrected for that.", "In ωB97M-V, Co(CO)2(NO)⁺ is a mixture of spins (⟨S²⟩ is 1.47, against 0.75 for a pure doublet), and no energy is corrected for that.", "In ωB97M-V, Co(CO)2(NO)⁻ is a mixture of spins (⟨S²⟩ is 1.39, against 0.75 for a pure doublet), and no energy is corrected for that.", "In ωB97M-V, Co(CO)(NO) is a mixture of spins (⟨S²⟩ is 1.46, against 0.00 for a pure singlet), and no energy is corrected for that.", "In ωB97M-V, Co(CO)(NO)⁺ is a mixture of spins (⟨S²⟩ is 1.59, against 0.75 for a pure doublet), and no energy is corrected for that.", "In ωB97M-V, Co(CO)(NO)⁻ is a mixture of spins (⟨S²⟩ is 2.07, against 0.75 for a pure doublet), and no energy is corrected for that.", "In the reference determinant of B2GP-PLYP-D3(BJ), Co(CO)2 is a mixture of spins (⟨S²⟩ is 0.92, against 0.75 for a pure doublet), which makes B2GP-PLYP-D3(BJ) less sure.", "The methods disagree on the spin of Co(CO)2⁻: the triplet is lower in B2GP-PLYP-D3(BJ), by up to 0.11 eV. The relaxed Co(CO)2⁻ is taken as the singlet in every method.", "In ωB97M-V, Co(CO)2⁻ is a mixture of spins (⟨S²⟩ is 1.20, against 0.00 for a pure singlet), and no energy is corrected for that.", "In ωB97M-V, Co(CO)2(NO)⁺ at the neutral's structure is a mixture of spins (⟨S²⟩ is 1.33, against 0.75 for a pure doublet), and no energy is corrected for that.", "In ωB97M-V, Co(CO)2(NO)⁻ at the neutral's structure is a mixture of spins (⟨S²⟩ is 1.50, against 0.75 for a pure doublet), and no energy is corrected for that.", "In ωB97M-V, Co(CO)2(NO) at the anion's structure is a mixture of spins (⟨S²⟩ is 1.43, against 0.00 for a pure singlet), and no energy is corrected for that."]}, "run_times": ["ωB97X-D3(BJ) relaxations of a neutral species, with its vibrations, and its single points in four functionals and with spin–orbit coupling, and its ions at that structure, its Hartree–Fock orbitals and its dipole in small fields, in PySCF (7 atoms): 1,044 s on 8 vCPUs (AMD EPYC).", "CCSD(T) in a quadruple-zeta basis, in PySCF, 6 runs (7 atoms): 1,914 to 4,828 s each on 32 vCPUs (AMD EPYC, Intel Xeon).", "search over the ions' shapes, conformers and spins, with the learned potential OrbMol-v2, 3 runs (5 to 7 atoms): 20 to 32 s each on 4 vCPUs (AMD EPYC).", "ωB97X-D3(BJ) relaxations of a cation, with its vibrations, and its single points in four functionals and with spin–orbit coupling, in PySCF (7 atoms): 1,093 s on 8 vCPUs (AMD EPYC).", "ωB97X-D3(BJ) relaxations of an anion, with its vibrations, and its single points in four functionals and with spin–orbit coupling, in PySCF (7 atoms): 1,281 s on 8 vCPUs (AMD EPYC).", "search over shapes, conformers and spins, with the learned potential OrbMol-v2 (5 atoms): 18 s on 4 vCPUs (AMD EPYC).", "ωB97X-D3(BJ) relaxations of a neutral species, with its vibrations, and its single points in four functionals and with spin–orbit coupling, and its ions at that structure, its Hartree–Fock orbitals and its dipole in small fields, in PySCF, 4 runs (2 to 5 atoms): 21 to 884 s each on 4 vCPUs (AMD EPYC).", "CCSD(T) in a quadruple-zeta basis, in PySCF, 12 runs (5 atoms): 399 to 1,088 s each on 16 vCPUs (AMD EPYC, Intel Xeon).", "ωB97X-D3(BJ) relaxations of a cation, with its vibrations, and its single points in four functionals and with spin–orbit coupling, in PySCF, 4 runs (2 to 5 atoms): 20 to 1,340 s each on 4 vCPUs (AMD EPYC).", "ωB97X-D3(BJ) relaxations of an anion, with its vibrations, and its single points in four functionals and with spin–orbit coupling, in PySCF, 3 runs (2 to 5 atoms): 55 to 1,011 s each on 4 vCPUs (AMD EPYC).", "CCSD(T) in a quadruple-zeta basis, in PySCF, 5 runs (2 atoms): 7 to 22 s each on 4 vCPUs (AMD EPYC).", "ωB97X-D3(BJ) relaxations of an anion, in PySCF (2 atoms): 14 s on 4 vCPUs (AMD EPYC).", "a repeat of two charges' ωB97M-V single points, for the orbital between them, in PySCF, 3 runs (7 atoms): 179 to 198 s each on 8 vCPUs (AMD EPYC)."]}